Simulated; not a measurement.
{"material": "amorphous SiO₂/largely crystalline HfO₂ with an oxide layer of 50% Ho and 50% Lu", "family": "dipole layers between amorphous silica and largely crystalline hafnia", "design": {"dopant": "Lu", "codopant": "Ho", "share": 50}, "added_cations_1e14_per_cm2": {"Ho": 3.63, "Lu": 3.63}, "method": "Learned potentials made this structure. NEP89 quenched the two films, and PET-MAD relaxed them, and then, with every mass set to 25 u, melted the middle of the stack at 5000 K, held it at 3200 K for 4.5 ps, cooled it to 1400 K in 9 ps and then to 100 K, and relaxed it. r²SCAN in our DFT code at 500 eV (PAW, Γ point, dipole correction) then relaxed it for up to 12 steps, towards 0.12 eV/Å. Atoms tagged 0 stayed where the potentials put them, and those tagged 2 moved as one body. The undoped stacks' and crystalline oxides' values were calculated beforehand in our DFT code, with the same PAW files. A threshold shift is the vacuum step of a blank, which is the same stack with a layer of HfO₂, less this stack's. The learned potential is poor for open 4f shells, so it melted Y in place of Ho, and only the DFT relaxation tells the two apart. There Ho is trivalent, with its 4f electrons held in the core, so their levels are left out of the gap.", "check_against_measurements": "This method missed its check: for six elements, differences between mean shifts were 0.32 V off, where 0.25 was allowed and predicting no change gives 0.44. That supports a large change's direction, and not its size. The other quantities are unchecked. No measured shift was compared for Ho. No measured shift was compared for Lu.", "limits": "There is no silicon channel, gate metal or fixed charge, and the layer was put at the interface by hand. The potentials have no explicit long-range electrostatics. PET-MAD's energies favour large dipoles more than r²SCAN's do, so it probably exaggerates differences between layers. The slab's free faces can set its gap. The melt's height is fixed by an assumed volume for each oxide, which the added thickness mostly repeats.", "note": "This is one small glass. Its step scatters from glass to glass by 0.6 to 1.2 V, depending on the layer, so only the mean of many is a prediction. A state's shares are as our DFT code divides it among the atoms, and another division would give other shares.", "caution": "Some of these results are doubtful; see the notes after them.", "zero_of_the_shifts": "The blank only adds HfO₂ to HfO₂, which should shift nothing, yet its vacuum step lies 0.26 ± 0.05 V from that of the stack with no layer, for an unknown cause. So the zero of these shifts is unsure by about that much, and those from the blank were mostly more negative than the measured ones. This layer's mean shift is negative from the blank and positive from the stack with no layer, so the calculation doesn't show which way it moves a threshold.", "threshold_shift_of_all_cells_V": {"mean": -0.219, "standard_error": 0.072, "cells": 128, "mean_from_the_stack_with_no_layer": 0.046}, "r2SCAN": {"vacuum_step_hafnia_less_silica_eV": -0.834, "slab_gap_eV": 4.295, "highest_filled_state_shares": {"O": 0.95, "Si": 0.0, "Hf": 0.04, "Lu": 0.0, "Ho": 0.0}, "lowest_empty_state_shares": {"O": 0.4, "Si": 0.01, "Hf": 0.58, "Lu": 0.01, "Ho": 0.01}, "threshold_shift_V": -0.432, "largest_force_left_eV_per_angstrom": 0.091, "dopants": {"Ho": {"effective_coordination_number": 4.78, "oxygen_bond_angstrom": 2.227, "share_of_its_oxygens_on_Si": 0.9, "share_of_its_oxygens_on_Hf": 0.25}, "Lu": {"effective_coordination_number": 5.56, "oxygen_bond_angstrom": 2.229, "share_of_its_oxygens_on_Si": 0.74, "share_of_its_oxygens_on_Hf": 0.58}}, "Si_O_Si_bridges": 35, "oxygens_on_one_Si": 26, "O_O_bonds": 0}, "structure_from_the_learned_potentials": {"cell_angstrom": [10.5, 10.5, 29.0], "elements": "O O Si O O O O O O Si Si O Si Si Si O O O Si O O O Si O O O Si Si O O Si O O O Si O Si O O Si O O O O O Si O Si O Si Si O O Si Si Si O O O O O Si O O O O Si Si O O O O Hf O O Hf Hf O O Hf O O O Hf O O O O O O O O O Hf O O O Hf Hf O O Hf O Hf O O Hf O Hf O Hf O O O Hf O Hf Hf O O O O O Hf Hf O Hf Hf Hf Hf O O O O O O Hf O O O O Hf O O O O Lu O Ho Lu Ho O O Ho O O O Lu O Lu Ho O O O", "tags": "01111011100000101111101111100001011011100010001001100011011011101101010121122121111122211211222211222111122221212111122222112112111111221122222211111111111111111111", "positions_angstrom": [[4.499, 5.243, 8.085], [2.42, 3.146, 9.298], [8.194, 9.488, 10.887], [0.331, 8.762, 17.138], [0.71, 1.09, 12.009], [5.368, 9.921, 7.915], [8.494, 6.424, 11.281], [9.099, 2.632, 12.16], [0.051, 7.048, 9.687], [0.792, 3.009, 8.735], [7.914, 2.068, 6.461], [8.447, 5.785, 8.594], [2.76, 0.124, 5.721], [0.438, 2.083, 5.95], [8.964, 6.883, 9.758], [2.792, 8.955, 5.307], [1.037, 3.697, 11.985], [7.575, 0.955, 13.254], [7.095, 5.185, 16.942], [5.769, 0.951, 9.911], [4.921, 10.441, 13.572], [0.823, 3.657, 5.566], [7.793, 1.639, 11.814], [4.742, 3.692, 10.171], [8.468, 9.441, 15.775], [8.303, 8.425, 9.655], [0.451, 9.981, 12.409], [3.788, 9.513, 8.108], [1.086, 4.467, 8.017], [6.609, 2.054, 5.456], [2.963, 7.455, 6.138], [8.218, 0.635, 10.612], [4.731, 3.863, 5.831], [1.673, 9.096, 11.905], [3.557, 4.445, 9.327], [4.02, 1.155, 5.302], [0.833, 4.784, 13.168], [7.359, 8.896, 18.208], [6.712, 2.875, 11.742], [8.201, 5.135, 7.137], [9.337, 1.757, 5.708], [6.716, 5.608, 6.568], [5.658, 2.364, 14.747], [8.079, 3.522, 7.165], [2.84, 0.066, 7.34], [6.01, 0.874, 8.33], [2.931, 5.714, 10.084], [5.057, 2.26, 5.988], [9.622, 5.495, 6.367], [0.078, 2.492, 11.504], [5.112, 3.349, 11.68], [3.342, 8.028, 7.615], [1.396, 0.926, 5.26], [5.08, 5.308, 6.556], [1.906, 6.805, 14.537], [8.562, 6.273, 12.914], [7.493, 1.018, 7.652], [1.25, 4.041, 14.548], [9.758, 5.17, 13.199], [1.676, 6.366, 6.155], [4.351, 1.969, 12.284], [7.32, 9.815, 16.869], [10.303, 2.641, 9.919], [4.261, 6.503, 5.757], [3.476, 9.36, 9.713], [1.7, 6.18, 13.0], [0.707, 5.04, 6.504], [4.535, 1.494, 13.897], [0.707, 1.94, 7.533], [9.559, 9.391, 11.791], [5.08, 1.998, 7.601], [4.777, 4.498, 12.707], [9.132, 4.633, 22.201], [5.758, 4.355, 20.156], [5.707, 5.615, 16.221], [3.88, 2.046, 23.306], [7.38, 2.047, 23.308], [5.266, 7.973, 14.233], [5.63, 5.995, 23.681], [0.412, 5.691, 19.416], [1.473, 5.475, 17.437], [3.784, 7.76, 17.56], [3.243, 6.09, 15.1], [10.253, 8.514, 15.309], [0.376, 8.769, 21.925], [9.133, 3.19, 23.73], [3.88, 8.768, 21.922], [3.89, 5.712, 19.053], [9.987, 4.083, 18.209], [3.884, 6.047, 21.722], [3.935, 3.715, 17.449], [1.653, 7.304, 19.564], [7.375, 8.767, 21.923], [9.125, 9.881, 22.208], [7.378, 6.048, 21.722], [9.126, 0.747, 23.68], [1.91, 4.415, 20.068], [0.616, 2.315, 18.812], [5.628, 9.885, 22.211], [7.385, 3.518, 21.914], [2.129, 3.188, 23.724], [10.423, 4.46, 16.267], [2.551, 2.054, 19.431], [3.897, 3.705, 19.499], [9.078, 4.911, 20.219], [0.381, 6.049, 21.721], [5.633, 4.635, 22.199], [5.629, 0.75, 23.687], [0.377, 7.292, 23.311], [8.945, 9.65, 20.1], [3.879, 7.293, 23.311], [1.06, 2.598, 16.91], [9.124, 8.436, 23.735], [5.225, 2.081, 19.154], [7.581, 3.868, 19.426], [5.654, 7.562, 20.04], [7.561, 7.485, 19.695], [0.379, 2.045, 23.304], [2.128, 5.993, 23.677], [3.883, 3.517, 21.912], [2.129, 0.746, 23.678], [0.376, 0.798, 21.721], [8.438, 5.192, 16.029], [7.493, 0.437, 19.556], [7.375, 7.292, 23.312], [0.248, 0.47, 18.654], [0.392, 8.99, 19.114], [2.128, 9.88, 22.206], [3.454, 5.676, 17.113], [3.717, 7.588, 19.668], [4.013, 0.266, 17.426], [5.647, 10.176, 20.089], [2.447, 9.606, 19.928], [9.627, 7.323, 19.267], [3.886, 0.798, 21.723], [2.128, 8.436, 23.733], [3.87, 0.506, 19.389], [0.438, 6.511, 15.252], [7.376, 0.798, 21.724], [0.381, 3.518, 21.91], [5.626, 8.439, 23.74], [2.132, 4.632, 22.199], [9.129, 5.995, 23.679], [5.631, 3.192, 23.726], [7.353, 5.912, 18.392], [8.525, 2.144, 19.595], [4.018, 9.086, 15.807], [0.221, 10.133, 14.059], [1.026, 1.762, 14.951], [6.919, 9.332, 13.927], [7.789, 3.279, 14.166], [7.274, 0.812, 17.526], [6.024, 9.81, 15.928], [4.748, 10.281, 11.302], [8.738, 7.658, 13.777], [3.168, 1.443, 14.743], [9.552, 2.856, 15.214], [5.285, 5.936, 14.12], [6.785, 9.23, 11.686], [5.302, 2.03, 16.956], [1.989, 7.569, 10.29], [6.927, 3.621, 17.451], [7.286, 5.425, 13.46], [2.033, 8.386, 14.807]]}, "structure_after_r2SCAN": {"cell_angstrom": [10.5, 10.5, 29.0], "elements": "O O Si O O O O O O Si Si O Si Si Si O O O Si O O O Si O O O Si Si O O Si O O O Si O Si O O Si O O O O O Si O Si O Si Si O O Si Si Si O O O O O Si O O O O Si Si O O O O Hf O O Hf Hf O O Hf O O O Hf O O O O O O O O O Hf O O O Hf Hf O O Hf O Hf O O Hf O Hf O Hf O O O Hf O Hf Hf O O O O O Hf Hf O Hf Hf Hf Hf O O O O O O Hf O O O O Hf O O O O Lu O Ho Lu Ho O O Ho O O O Lu O Lu Ho O O O", "tags": "01111011100000101111101111100001011011100010001001100011011011101101010121122121111122211211222211222111122221212111122222112112111111221122222211111111111111111111", "positions_angstrom": [[4.499, 5.243, 8.085], [2.418, 3.12, 9.283], [8.234, 9.414, 10.785], [0.392, 8.508, 17.004], [0.724, 0.944, 11.912], [5.368, 9.921, 7.915], [8.646, 6.369, 11.213], [9.123, 2.492, 12.102], [0.138, 7.023, 9.547], [0.792, 3.009, 8.735], [7.914, 2.068, 6.461], [8.447, 5.785, 8.594], [2.76, 0.124, 5.721], [0.438, 2.083, 5.95], [9.057, 6.857, 9.694], [2.792, 8.955, 5.307], [1.086, 3.53, 11.877], [7.575, 0.787, 13.097], [7.137, 4.885, 16.756], [5.814, 0.927, 9.912], [4.964, 10.291, 13.487], [0.823, 3.657, 5.566], [7.809, 1.529, 11.697], [4.786, 3.596, 10.068], [8.555, 9.269, 15.618], [8.385, 8.374, 9.552], [0.462, 9.845, 12.335], [3.788, 9.513, 8.108], [1.086, 4.467, 8.017], [6.609, 2.054, 5.456], [2.963, 7.455, 6.138], [8.275, 0.545, 10.488], [4.731, 3.863, 5.831], [1.644, 8.929, 11.811], [3.578, 4.4, 9.315], [4.02, 1.155, 5.302], [0.898, 4.602, 13.065], [7.46, 8.617, 18.038], [6.764, 2.794, 11.65], [8.201, 5.135, 7.137], [9.337, 1.757, 5.708], [6.716, 5.608, 6.568], [5.779, 2.203, 14.604], [8.079, 3.522, 7.165], [2.84, 0.066, 7.34], [6.01, 0.874, 8.33], [2.978, 5.649, 10.114], [5.057, 2.26, 5.988], [9.622, 5.495, 6.367], [0.09, 2.353, 11.432], [5.153, 3.207, 11.569], [3.342, 8.028, 7.615], [1.396, 0.926, 5.26], [5.08, 5.308, 6.556], [1.956, 6.618, 14.405], [8.649, 6.106, 12.821], [7.493, 1.018, 7.652], [1.342, 3.842, 14.426], [9.813, 4.97, 13.119], [1.676, 6.366, 6.155], [4.43, 1.809, 12.167], [7.398, 9.557, 16.717], [10.274, 2.574, 9.863], [4.261, 6.503, 5.757], [3.482, 9.351, 9.702], [1.738, 6.004, 12.88], [0.707, 5.04, 6.504], [4.622, 1.358, 13.782], [0.707, 1.94, 7.533], [9.538, 9.295, 11.763], [5.08, 1.998, 7.601], [4.746, 4.329, 12.596], [9.214, 4.296, 22.01], [5.841, 4.04, 19.959], [5.759, 5.36, 16.052], [3.962, 1.709, 23.116], [7.462, 1.71, 23.118], [5.331, 7.792, 14.002], [5.711, 5.658, 23.491], [0.49, 5.399, 19.238], [1.534, 5.178, 17.272], [3.856, 7.466, 17.388], [3.305, 5.925, 14.958], [10.332, 8.321, 15.174], [0.458, 8.433, 21.734], [9.215, 2.854, 23.54], [3.962, 8.432, 21.731], [3.923, 5.406, 18.873], [10.004, 3.788, 18.018], [3.966, 5.71, 21.532], [4.004, 3.424, 17.267], [1.735, 6.997, 19.408], [7.456, 8.431, 21.733], [9.206, 9.545, 22.017], [7.46, 5.712, 21.532], [9.207, 0.41, 23.49], [1.966, 4.081, 19.879], [0.691, 2.036, 18.648], [5.71, 9.548, 22.02], [7.466, 3.182, 21.724], [2.211, 2.851, 23.534], [10.472, 4.188, 16.11], [2.628, 1.746, 19.251], [3.969, 3.404, 19.315], [9.151, 4.612, 20.036], [0.462, 5.712, 21.531], [5.714, 4.298, 22.009], [5.711, 0.413, 23.497], [0.459, 6.955, 23.12], [9.031, 9.35, 19.921], [3.96, 6.956, 23.12], [1.12, 2.321, 16.749], [9.206, 8.1, 23.545], [5.283, 1.767, 18.972], [7.676, 3.565, 19.227], [5.744, 7.201, 19.849], [7.643, 7.167, 19.506], [0.46, 1.709, 23.114], [2.21, 5.656, 23.487], [3.964, 3.18, 21.722], [2.21, 0.41, 23.487], [0.458, 0.461, 21.531], [8.448, 4.858, 15.792], [7.562, 0.125, 19.391], [7.457, 6.956, 23.121], [0.347, 0.19, 18.532], [0.471, 8.704, 18.975], [2.21, 9.543, 22.015], [3.508, 5.373, 16.939], [3.803, 7.29, 19.471], [4.057, -0.032, 17.234], [5.712, 9.841, 19.9], [2.528, 9.299, 19.756], [9.711, 7.02, 19.072], [3.968, 0.461, 21.533], [2.21, 8.099, 23.543], [3.942, 0.206, 19.199], [0.504, 6.315, 15.138], [7.458, 0.462, 21.534], [0.462, 3.181, 21.72], [5.707, 8.103, 23.549], [2.214, 4.295, 22.009], [9.21, 5.658, 23.489], [5.713, 2.856, 23.535], [7.457, 5.615, 18.182], [8.586, 1.835, 19.421], [4.079, 8.815, 15.66], [0.301, 10.0, 13.98], [1.126, 1.576, 14.783], [6.994, 9.161, 13.785], [7.879, 3.155, 14.047], [7.312, 0.545, 17.374], [6.097, 9.51, 15.788], [4.835, 10.157, 11.246], [8.82, 7.468, 13.708], [3.277, 1.371, 14.651], [9.653, 2.614, 15.017], [5.348, 5.76, 13.96], [6.815, 9.112, 11.541], [5.355, 1.744, 16.768], [2.053, 7.516, 10.18], [6.962, 3.329, 17.264], [7.341, 5.262, 13.279], [2.078, 8.202, 14.65]]}, "notes_on_the_results": {"known_limit": "Where our DFT code holds a lanthanide's 4f shell in the core, it uses pslibrary's PAW files with an added f projector. That projector was set by agreement with VASP, so a repeat in VASP isn't wholly independent. "}, "run_times": ["melt and quench of 2 cells with the learned potential PET-MAD, 64 runs (164 atoms): 3,390 to 8,119 s each on 4 vCPUs (AMD EPYC).", "r²SCAN relaxation in our DFT code, 128 runs (164 atoms): 139 to 1,400 s each on 16 vCPUs (AMD EPYC, Intel Xeon).", "HSE06 single point in our DFT code, 4 runs (164 atoms): 642 to 1,086 s each on 16 vCPUs (AMD EPYC, Intel Xeon)."]}